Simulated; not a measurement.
{"formula": "HgNpGeI6", "space_group": "P312", "property": "magnetic ground state among collinear orders", "method": {"name": "r²SCAN+rVV10", "program": "dft", "known_error": "On compounds of Ce, Yb and the actinides in our tests, it told rightly whether a magnet has a net moment or is an antiferromagnet in 29 of 41, and gave moments to 30 of 43 that have no magnetic order."}, "notes": ["The moments are spins alone, and a site's is that within a sphere whose radius is about 0.4 of its atom's shortest bond.", "The values with spin–orbit coupling rest on a further run, with no atom moved and the spins started along c. All the others leave it out. A small change in an actinide's spin doesn't show that the coupling matters little.", "A partly filled 5f shell has several states in r²SCAN, and a calculation can end in one that is up to 0.1 eV per atom above the lowest, with another gap and another ranking of the magnetic orders.", "The moments on neptunium are the spins alone, without the orbital moment, which opposes the spin and is usually as large or larger. The real moments on neptunium, and their order, may be quite different, or they may vanish.", "r²SCAN puts the filled 5f levels of neptunium too high and the empty ones too low, so the real gap may be much wider than r²SCAN's, as it was by 1.5 to 2 eV in our tests of three dioxides."], "caution": "Some of these results are doubtful; see the notes after them.", "structure": {"cell": {"a": 7.63, "c": 7.777}, "sites": [["Hg", "1a", 0, 0, 0], ["Np", "1d", "1/3", "2/3", 0.5], ["Ge", "1f", "2/3", "1/3", 0.5], ["I", "6l", -0.002, 0.357, 0.7216]], "relaxed_in": "r²SCAN+rVV10", "starting_structure": "a calculated one from the Alexandria database"}, "values": {"magnetic_order": "antiferromagnetic", "kind_of_order_is_decided_in_this_method": true, "net_moment_μB_per_formula_unit": 0.0, "site_moments_μB": {"Np": [3.26, -3.26], "I": [0.04, -0.04]}, "with_spin_orbit": {"sizes_of_spin_moments_μB": {"Np": 3.07}}, "without_it_on_the_same_k_points": {"sizes_of_spin_moments_μB": {"Np": 3.26}}, "list_of_orders": [{"order": "the ground state's order (spins opposed in 2/3 of the Np–Np pairs at 7.63 Å and none at 7.78 Å)", "energy_meV_per_magnetic_atom": -1.4}, {"order": "spins opposed in none of the Np–Np pairs at 7.63 Å and all at 7.78 Å", "energy_meV_per_magnetic_atom": -0.9}, {"order": "spins opposed in 2/3 of the Np–Np pairs at 7.63 Å and all at 7.78 Å", "energy_meV_per_magnetic_atom": -0.7}, {"order": "parallel spins", "energy_meV_per_magnetic_atom": 0}]}, "ground_state": {"method": "r²SCAN+rVV10", "program": "dft", "energy_above_hull_meV_per_atom": 129}, "notes_on_the_results": {"notes": ["By their coarse meshes of k-points, the list's energies can be several meV off.", "The crystal's relaxation moved far from the starting structure.", "The crystal's strongest bonds, judged by their lengths, formed layers before its relaxation, and now form a three-dimensional network.", "Spins are opposed in 2/3 of the Np–Np pairs at 7.63 Å and in none at 7.78 Å. The spins form alternating (100) layers, 6.6 Å apart. With its spins parallel, the net moment is 3.00 μB per formula unit, which counts the spin outside the spheres too. The spins lie 7.6 Å or more apart and hardly couple, so they would be paramagnetic at all but the lowest temperatures.", "This is the lowest state found from eight collinear starts. The list's distances and energies, per Np, are from rougher runs with fewer k-points, on the structure relaxed from parallel spins. With the full k-points, and relaxed only where that promised a gain, this state lies 1.3 meV per Np below parallel spins. Relaxing this order promised next to no gain, so its structure is the one to which the parallel start relaxed.", "The ground state's band edges weren't searched for again with spin–orbit coupling, so its gap with that may be too wide."]}}